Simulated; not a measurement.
{"formula": "LaPdSbO6", "space_group": "P312", "property": "Pockels effect", "method": {"name": "r²SCAN perturbation theory for χ⁽²⁾, the Raman tensors, the Born charges and the vibrations at Γ, in a clamped cell at 0 K and at low optical frequency", "program": "The DFT code, with our own scripts for combining those by Veithen, Gonze and Ghosez's formula", "known_error": "In our tests on ten bulk crystals with gaps over 1.5 eV in r²SCAN, a main entry was typically 16% from the measured one and 0.6 to 1.3 times it, but three or four times off against films of AlN and GaN, and other entries were rougher."}, "notes": ["r is in Voigt's notation, with x along a and z along c. Symmetry gives the entries that aren't listed, and all change sign in the inverted crystal.", "Each largest value is over all polarisations of the light and directions of the field. The field's sense, which isn't given, is the one that makes r positive, and its parts' signs follow that.", "A field E changes the refractive index n by −n³rE/2.", "The values leave out spin–orbit coupling.", "The remaining notes are on the crystal's structure and ground state.", "In our tests on compounds of Rh, Ir, Pd, Pt or Au with oxygen or a halogen, the gap in r²SCAN was typically 30 to 50% narrower than HSE06's, which may itself be too wide."], "structure": {"cell": {"a": 5.232, "c": 5.237}, "sites": [["La", "1a", 0, 0, 0], ["Pd", "1d", "1/3", "2/3", 0.5], ["Sb", "1f", "2/3", "1/3", 0.5], ["O", "6l", 0.3673, 0.0014, 0.7107]], "relaxed_in": "r²SCAN", "starting_structure": "a calculated one, made by putting other elements into a structure from the Materials Project or the Crystallography Open Database and relaxing it with the learned potential PET-OMat"}, "values": {"largest_r_pm_per_V": 1.86, "largest_n3r_pm_per_V": 22.3, "largest_n3r_over_the_permittivity_along_the_field_pm_per_V": 1.46, "of_the_largest_r": {"light_polarised": "at θ = 71° from z and φ = 0° from x", "field": "at θ = 90° from z and φ = 90° from x", "electrons_part_pm_per_V": 1.4, "ions_part_pm_per_V": 0.46, "clamped_permittivity_along_the_field": 15.3, "vibrations_that_give_most": [{"frequency_cm-1": 293, "part_pm_per_V": 0.35, "kinetic_energy": "55% on O and 38% on Sb"}, {"frequency_cm-1": 493, "part_pm_per_V": -0.26, "kinetic_energy": "83% on O and 16% on Pd"}, {"frequency_cm-1": 556, "part_pm_per_V": 0.23, "kinetic_energy": "99% on O"}]}, "r_pm_per_V": {"r22": -1.65, "r41": -0.63}, "electrons_parts_pm_per_V": {"r22": -1.56, "r41": 0.0}, "ions_parts_pm_per_V": {"r22": -0.08, "r41": -0.63}, "refractive_indices_for_light_polarised": {"across c": 2.313, "along c": 2.044}}, "ground_state": {"method": "r²SCAN", "program": "dft", "energy_above_hull_meV_per_atom": 0, "magnetic_order": "none"}, "notes_on_the_results": {"notes": ["The electrons' response keeps r²SCAN's own gap, which is about 2.3 eV on its k-mesh, though a mesh can miss the band edges. The cell is clamped, as above its acoustic resonances, so the part that a piezoelectric strain adds is left out.", "The product n³r is largest for about the same light and field as r.", "The ratio of n³r to the clamped permittivity along the field is largest for about the same light and field as r."]}, "run_times": {"this_property": ["r²SCAN DFPT Raman tensors and χ⁽²⁾ with their ground state (9 atoms, 5×5×5 k-mesh, further k-points of its own for the field's response): 17 s on 16 vCPUs (AMD EPYC).", "r²SCAN DFPT Γ-point phonons, permittivity and Born charges with their ground state (9 atoms, 5×5×5 k-mesh, further k-points of its own for the field's response): 99 s on 4 vCPUs (Intel Xeon Platinum 8259CL).", "Together these used 11 vCPU-minutes."]}}